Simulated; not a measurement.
{"formula": "CaAc3Mn4O12", "space_group": "Amm2", "property": "magnetic ground state among collinear orders", "method": {"name": "r²SCAN+U (U = 1.7 eV on Mn)", "program": "dft", "known_error": "On oxides and halides with a U in our tests, it told rightly whether a magnet has a net moment or is an antiferromagnet in 158 of 184, missed measured ordered moments by 0.3 μB on average, and gave an order to 10 of 11 that really have none."}, "notes": ["The moments are spins alone, and a site's is that within a sphere whose radius is about 0.4 of its atom's shortest bond.", "The values with spin–orbit coupling rest on a further run, with no atom moved and the spins started along c. All the others leave it out.", "The polarisation is averaged over about 0.1 eV."], "caution": "Some of these results are doubtful; see the notes after them.", "values": {"magnetic_order": "ferromagnetic", "kind_of_order_is_decided_in_this_method": false, "net_moment_μB_per_formula_unit": 15.0, "magnetisation_T": 0.72, "site_moments_μB": {"Mn": 3.31}, "spin_polarisation_at_fermi_level_percent": 100, "whole_band_gap_of_the_insulating_spin_eV": 3.78, "with_spin_orbit": {"sizes_of_spin_moments_μB": {"Mn": 3.31}, "net_spin_moment_μB_per_formula_unit": 14.99}, "without_it_on_the_same_k_points": {"sizes_of_spin_moments_μB": {"Mn": 3.31}, "net_spin_moment_μB_per_formula_unit": 15.0}, "list_of_orders": [{"order": "parallel spins", "energy_meV_per_magnetic_atom": 0}, {"order": "spins opposed in none of the Mn–Mn pairs at 3.85 Å, none at 3.93 Å, all at 3.99 Å and none at 5.55 Å", "energy_meV_per_magnetic_atom": 57}, {"order": "spins opposed in all of the Mn–Mn pairs at 3.85 Å, none at 3.93 Å, none at 3.99 Å and none at 5.55 Å", "energy_meV_per_magnetic_atom": 70}, {"order": "spins opposed in none of the Mn–Mn pairs at 3.85 Å, half at 3.93 Å, none at 3.99 Å and all at 5.55 Å", "energy_meV_per_magnetic_atom": 110}, {"order": "spins opposed in all of the Mn–Mn pairs at 3.85 Å, all at 3.93 Å, all at 3.99 Å and none at 5.55 Å", "energy_meV_per_magnetic_atom": 514}]}, "structure": {"cell": {"a": 7.851, "b": 7.826, "c": 7.875}, "sites": [["Ca", "2a", 0, 0, -0.0008], ["Mn", "8f", 0.2454, 0.2498, 0.2416], ["Ac", "2a", 0, 0, 0.4944], ["Ac", "2b", 0.5, 0, 0.4885], ["Ac", "2b", 0.5, 0, 0.9895], ["O", "4c", 0.2181, 0, 0.7557], ["O", "4c", 0.2785, 0, 0.2354], ["O", "4d", 0, 0.2151, 0.2323], ["O", "4e", 0.5, 0.2243, 0.7416], ["O", "8f", 0.2513, 0.2388, 0.4916]], "relaxed_in": "r²SCAN+U (U = 1.7 eV on Mn)", "starting_structure": "a guess, made by putting other elements into another crystal's structure, and relaxing or resizing it with learned potentials"}, "ground_state": {"method": "r²SCAN+U", "program": "dft", "energy_above_hull_meV_per_atom": 0}, "notes_on_the_results": {"notes": ["By their coarse meshes of k-points, the list's energies can be several meV off.", "The pairs that O bridges at over 140° are Mn–O–Mn at 3.85 to 4.00 Å (163 to 174°).", "This is the lowest state found from 17 collinear starts. The list's distances and energies, per Mn, are from rougher runs with fewer k-points, on the structure relaxed from parallel spins. With the two compared states relaxed and with the full k-points, the best other state of short period (spins opposed in none of the pairs at 3.85 Å, half at 3.93 Å, none at 3.99 Å and all at 5.55 Å) lies 96 meV per Mn higher. An order that turns over less often, as with two layers up and two down, or unevenly, as with one spin in four, lies closer to parallel spins, at +57 meV per Mn in the rougher runs, but isn't counted as the best other state. At least one more order whose period is longer than the shortest in its direction lies closer too, and isn't counted either. The list leaves out further states, from +111 up.", "The electrons with a U may settle in several states, and this is the lowest that a search found in this cell.", "It is a half-metal, with its gap in the minority spin.", "The crystal comes out as a metal with its U, which suits insulators: a U favours moments, and an order of charges or orbitals that would open a gap can be missed."]}}